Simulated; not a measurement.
{"series": "β-Hydride elimination from X in AlMe2X, in the gas", "what_changes": "the ligand X", "about": "These values are gathered from the members' own records, and the series may have further members that aren't given here. A pair of members is compared in the methods that have both. The methods disagree on it if two put it in opposite orders, each by more than any stated margin, and it's otherwise too close to tell if one is within that margin. Signs are counted likewise. A percentage is null where the mean size is within the margin. Agreement between methods doesn't show that they're right.", "quantities": [{"quantity": "the reaction's enthalpy at 298 K, in kJ/mol", "methods_and_checks": ["Single points, in Gaussian bases, on PBE0-D3(BJ) structures, with shared vibrational and spin–orbit terms. CCSD(T) is in a triple-zeta basis, with MP2's correction to quadruple zeta. A member may never have been made. The check that follows covers only the members that are marked as within it. On 16 measured enthalpies of reductive elimination (of H2, CH4, SiH4 or a halogen, mostly from groups 13 and 14), ωB97M-V is off by a mean of 11 kJ/mol (3.7%), and passes the marks that were set beforehand."], "members": [{"member": "AlMe2Et (X = Et)", "ωB97M-V": 120.6, "PBE0-D3(BJ)": 134.1, "r²SCAN-D4": 126.8, "ωB97M(2)": 120.0, "CCSD(T)": 115.0}, {"member": "AlMe2(nPr) (X = nPr, propyl)", "ωB97M-V": 111.3, "PBE0-D3(BJ)": 122.1, "r²SCAN-D4": 114.4, "ωB97M(2)": 110.7, "CCSD(T)": 107.0}, {"member": "AlMe2(iPr) (X = iPr, isopropyl)", "ωB97M-V": 99.7, "PBE0-D3(BJ)": 110.7, "r²SCAN-D4": 102.7, "ωB97M(2)": 99.3, "CCSD(T)": 95.8}, {"member": "AlMe2(nBu) (X = nBu, butyl)", "ωB97M-V": 118.5, "PBE0-D3(BJ)": 129.1, "r²SCAN-D4": 121.1, "ωB97M(2)": 116.2, "CCSD(T)": 112.3}, {"member": "AlMe2(iBu) (X = iBu, isobutyl)", "ωB97M-V": 104.4, "PBE0-D3(BJ)": 112.6, "r²SCAN-D4": 105.2, "ωB97M(2)": 104.0, "CCSD(T)": 101.4}, {"member": "AlMe2(tBu) (X = tBu, tert-butyl)", "ωB97M-V": 87.7, "PBE0-D3(BJ)": 96.4, "r²SCAN-D4": 88.5, "ωB97M(2)": 87.4, "CCSD(T)": 84.6}, {"member": "AlMe2(vinyl) (X = vinyl, vinyl)", "ωB97M-V": 184.5, "PBE0-D3(BJ)": 203.5, "r²SCAN-D4": 196.0, "ωB97M(2)": 179.5, "CCSD(T)": 178.2}, {"member": "AlMe2(NHMe) (X = NHMe, methylamido)", "ωB97M-V": 202.9, "PBE0-D3(BJ)": 213.2, "r²SCAN-D4": 211.2, "ωB97M(2)": 202.6, "CCSD(T)": 200.0}, {"member": "AlMe2(NHEt) (X = NHEt, ethylamido)", "ωB97M-V": 184.0, "PBE0-D3(BJ)": 191.8, "r²SCAN-D4": 188.9, "ωB97M(2)": 184.5, "CCSD(T)": 184.1}, {"member": "AlMe2(NHiPr) (X = NHiPr, isopropylamido)", "ωB97M-V": 174.5, "PBE0-D3(BJ)": 179.9, "r²SCAN-D4": 177.0, "ωB97M(2)": 175.6, "CCSD(T)": 176.2}, {"member": "AlMe2(NMe2) (X = NMe2, dimethylamido)", "ωB97M-V": 188.7, "PBE0-D3(BJ)": 197.1, "r²SCAN-D4": 194.1, "ωB97M(2)": 188.4, "CCSD(T)": 186.7}, {"member": "AlMe2(NEtMe) (X = NEtMe, ethylmethylamido)", "ωB97M-V": 167.5, "PBE0-D3(BJ)": 173.2, "r²SCAN-D4": 169.2, "ωB97M(2)": 167.5, "CCSD(T)": 167.9}, {"member": "AlMe2(NEt2) (X = NEt2, diethylamido)", "ωB97M-V": 165.5, "PBE0-D3(BJ)": 171.1, "r²SCAN-D4": 166.6, "ωB97M(2)": 165.0, "CCSD(T)": 165.9}, {"member": "AlMe2(NiPr2) (X = NiPr2, diisopropylamido)", "ωB97M-V": 157.3, "PBE0-D3(BJ)": 160.0, "r²SCAN-D4": 154.7, "ωB97M(2)": 156.0, "CCSD(T)": 157.5}, {"member": "AlMe2(OMe) (X = OMe, methoxo)", "ωB97M-V": 226.0, "PBE0-D3(BJ)": 231.9, "r²SCAN-D4": 234.1, "ωB97M(2)": 223.1, "CCSD(T)": 224.9}, {"member": "AlMe2(OEt) (X = OEt, ethoxo)", "ωB97M-V": 201.8, "PBE0-D3(BJ)": 205.0, "r²SCAN-D4": 205.6, "ωB97M(2)": 200.1, "CCSD(T)": 204.3}, {"member": "AlMe2(OiPr) (X = OiPr, isopropoxo)", "ωB97M-V": 188.9, "PBE0-D3(BJ)": 189.8, "r²SCAN-D4": 190.6, "ωB97M(2)": 188.6, "CCSD(T)": 193.6}, {"member": "AlMe2(O2CH) (X = O2CH, formato)", "ωB97M-V": 188.8, "PBE0-D3(BJ)": 186.7, "r²SCAN-D4": 186.7, "ωB97M(2)": 181.7, "CCSD(T)": 188.2}], "agreement": {"margin": 4.0, "all methods": {"on_each_member's_sign": {"agree": 18, "disagree": 0}, "on_each_pair's_order": {"agree": 137, "disagree": 7, "too_close_to_tell": 9}}, "PBE0-D3(BJ) against ωB97M-V": {"on_each_member's_sign": {"agree": 18, "disagree": 0}, "on_each_pair's_order": {"agree": 139, "disagree": 4, "too_close_to_tell": 10}, "mean_difference": 7.53, "mean_absolute_difference_as_percent_of_the_mean_size": 4.9, "mean_absolute_difference_in_changes_between_members_as_percent_of_their_mean_size": 11.5}, "r²SCAN-D4 against ωB97M-V": {"on_each_member's_sign": {"agree": 18, "disagree": 0}, "on_each_pair's_order": {"agree": 140, "disagree": 2, "too_close_to_tell": 11}, "mean_difference": 3.38, "mean_absolute_difference_as_percent_of_the_mean_size": 2.4, "mean_absolute_difference_in_changes_between_members_as_percent_of_their_mean_size": 8.5}, "ωB97M(2) against ωB97M-V": {"on_each_member's_sign": {"agree": 18, "disagree": 0}, "on_each_pair's_order": {"agree": 142, "disagree": 0, "too_close_to_tell": 11}, "mean_difference": -1.24, "mean_absolute_difference_as_percent_of_the_mean_size": 0.9, "mean_absolute_difference_in_changes_between_members_as_percent_of_their_mean_size": 4.1}, "CCSD(T) against ωB97M-V": {"on_each_member's_sign": {"agree": 18, "disagree": 0}, "on_each_pair's_order": {"agree": 144, "disagree": 0, "too_close_to_tell": 9}, "mean_difference": -1.61, "mean_absolute_difference_as_percent_of_the_mean_size": 1.7, "mean_absolute_difference_in_changes_between_members_as_percent_of_their_mean_size": 7.5}}}, {"quantity": "the saddle point's enthalpy over the separate reactants at 298 K, in kJ/mol", "methods_and_checks": ["Single points, in Gaussian bases, on PBE0-D3(BJ) structures, with shared vibrational and spin–orbit terms. CCSD(T) is in a triple-zeta basis, with MP2's correction to quadruple zeta. A member may never have been made. The check that follows covers only the members that are marked as within it. A check on 9 measured activation energies (of β-hydride elimination from alkyls of B, Al and Ga, and of the decay of SiH4, Si2H6 and GeH4) missed its marks, as only 5 gave a saddle in PBE0. With ωB97M-V added for such saddles, 9 of the same cases give one, and ωB97M-V is off by a mean of 10 kJ/mol (6.3%), and most on Si2H6, whose saddle lies under its products. Its changes between like molecules are 83% off, and too few are clear for a verdict."], "members": [{"member": "AlMe2Et (X = Et)", "note": "It's within the check.", "ωB97M-V": 129.4, "PBE0-D3(BJ)": 122.8, "r²SCAN-D4": 111.1, "ωB97M(2)": 133.9, "CCSD(T)": 131.8}, {"member": "AlMe2(nPr) (X = nPr, propyl)", "note": "It's within the check.", "ωB97M-V": 116.6, "PBE0-D3(BJ)": 109.4, "r²SCAN-D4": 97.3, "ωB97M(2)": 120.4, "CCSD(T)": 119.5}, {"member": "AlMe2(iPr) (X = iPr, isopropyl)", "note": "It's within the check.", "ωB97M-V": 124.8, "PBE0-D3(BJ)": 116.2, "r²SCAN-D4": 104.8, "ωB97M(2)": 129.4, "CCSD(T)": 127.4}, {"member": "AlMe2(nBu) (X = nBu, butyl)", "note": "It's within the check.", "ωB97M-V": 120.1, "PBE0-D3(BJ)": 113.1, "r²SCAN-D4": 100.9, "ωB97M(2)": 122.4, "CCSD(T)": 121.3}, {"member": "AlMe2(iBu) (X = iBu, isobutyl)", "note": "It's within the check.", "ωB97M-V": 105.2, "PBE0-D3(BJ)": 97.8, "r²SCAN-D4": 85.7, "ωB97M(2)": 108.8, "CCSD(T)": 108.9}, {"member": "AlMe2(tBu) (X = tBu, tert-butyl)", "note": "It's within the check.", "ωB97M-V": 127.2, "PBE0-D3(BJ)": 117.4, "r²SCAN-D4": 106.7, "ωB97M(2)": 132.0, "CCSD(T)": 129.7}, {"member": "AlMe2(vinyl) (X = vinyl, vinyl)", "ωB97M-V": 191.9, "PBE0-D3(BJ)": 191.9, "r²SCAN-D4": 179.9, "ωB97M(2)": 195.0, "CCSD(T)": 194.5}, {"member": "AlMe2(NHMe) (X = NHMe, methylamido)", "note": "In enthalpy the saddle lies below the separate products, so parting those takes more than this barrier.", "ωB97M-V": 165.4, "PBE0-D3(BJ)": 161.6, "r²SCAN-D4": 151.1, "ωB97M(2)": 168.4, "CCSD(T)": 167.4}, {"member": "AlMe2(NHEt) (X = NHEt, ethylamido)", "note": "In enthalpy the saddle lies below the separate products, so parting those takes more than this barrier.", "ωB97M-V": 145.8, "PBE0-D3(BJ)": 138.8, "r²SCAN-D4": 127.6, "ωB97M(2)": 149.7, "CCSD(T)": 150.1}, {"member": "AlMe2(NHiPr) (X = NHiPr, isopropylamido)", "note": "In enthalpy the saddle lies below the separate products, so parting those takes more than this barrier.", "ωB97M-V": 134.7, "PBE0-D3(BJ)": 127.6, "r²SCAN-D4": 116.6, "ωB97M(2)": 139.0, "CCSD(T)": 140.3}, {"member": "AlMe2(NMe2) (X = NMe2, dimethylamido)", "note": "In enthalpy the saddle lies below the separate products, so parting those takes more than this barrier.", "ωB97M-V": 163.6, "PBE0-D3(BJ)": 158.0, "r²SCAN-D4": 146.6, "ωB97M(2)": 166.8, "CCSD(T)": 165.2}, {"member": "AlMe2(NEtMe) (X = NEtMe, ethylmethylamido)", "note": "In enthalpy the saddle lies below the separate products, so parting those takes more than this barrier.", "ωB97M-V": 145.8, "PBE0-D3(BJ)": 138.2, "r²SCAN-D4": 126.3, "ωB97M(2)": 149.5, "CCSD(T)": 149.2}, {"member": "AlMe2(NEt2) (X = NEt2, diethylamido)", "note": "In enthalpy the saddle lies below the separate products, so parting those takes more than this barrier.", "ωB97M-V": 141.0, "PBE0-D3(BJ)": 133.6, "r²SCAN-D4": 121.6, "ωB97M(2)": 144.7, "CCSD(T)": 144.8}, {"member": "AlMe2(NiPr2) (X = NiPr2, diisopropylamido)", "note": "In enthalpy the saddle lies below the separate products, so parting those takes more than this barrier.", "ωB97M-V": 130.2, "PBE0-D3(BJ)": 122.7, "r²SCAN-D4": 110.9, "ωB97M(2)": 133.1, "CCSD(T)": 134.3}, {"member": "AlMe2(OMe) (X = OMe, methoxo)", "note": "In enthalpy the saddle lies below the separate products, so parting those takes more than this barrier.", "ωB97M-V": 189.1, "PBE0-D3(BJ)": 190.0, "r²SCAN-D4": 183.3, "ωB97M(2)": 189.4, "CCSD(T)": 191.3}, {"member": "AlMe2(OEt) (X = OEt, ethoxo)", "note": "In enthalpy the saddle lies below the separate products, so parting those takes more than this barrier.", "ωB97M-V": 154.4, "PBE0-D3(BJ)": 152.1, "r²SCAN-D4": 143.5, "ωB97M(2)": 156.6, "CCSD(T)": 160.5}, {"member": "AlMe2(OiPr) (X = OiPr, isopropoxo)", "note": "In enthalpy the saddle lies below the separate products, so parting those takes more than this barrier.", "ωB97M-V": 133.3, "PBE0-D3(BJ)": 130.2, "r²SCAN-D4": 121.5, "ωB97M(2)": 137.6, "CCSD(T)": 142.1}, {"member": "AlMe2(O2CH) (X = O2CH, formato)", "note": "In enthalpy the saddle lies below the separate products, so parting those takes more than this barrier.", "ωB97M-V": 186.5, "PBE0-D3(BJ)": 178.5, "r²SCAN-D4": 172.1, "ωB97M(2)": 184.8, "CCSD(T)": 190.8}], "agreement": {"margin": 4.0, "all methods": {"on_each_member's_sign": {"agree": 18, "disagree": 0}, "on_each_pair's_order": {"agree": 136, "disagree": 0, "too_close_to_tell": 17}}, "PBE0-D3(BJ) against ωB97M-V": {"on_each_member's_sign": {"agree": 18, "disagree": 0}, "on_each_pair's_order": {"agree": 139, "disagree": 0, "too_close_to_tell": 14}, "mean_difference": -5.84, "mean_absolute_difference_as_percent_of_the_mean_size": 4.1, "mean_absolute_difference_in_changes_between_members_as_percent_of_their_mean_size": 10.8}, "r²SCAN-D4 against ωB97M-V": {"on_each_member's_sign": {"agree": 18, "disagree": 0}, "on_each_pair's_order": {"agree": 138, "disagree": 0, "too_close_to_tell": 15}, "mean_difference": -16.5, "mean_absolute_difference_as_percent_of_the_mean_size": 11.4, "mean_absolute_difference_in_changes_between_members_as_percent_of_their_mean_size": 14.8}, "ωB97M(2) against ωB97M-V": {"on_each_member's_sign": {"agree": 18, "disagree": 0}, "on_each_pair's_order": {"agree": 140, "disagree": 0, "too_close_to_tell": 13}, "mean_difference": 3.14, "mean_absolute_difference_as_percent_of_the_mean_size": 2.3, "mean_absolute_difference_in_changes_between_members_as_percent_of_their_mean_size": 5.6}, "CCSD(T) against ωB97M-V": {"on_each_member's_sign": {"agree": 18, "disagree": 0}, "on_each_pair's_order": {"agree": 139, "disagree": 0, "too_close_to_tell": 14}, "mean_difference": 3.56, "mean_absolute_difference_as_percent_of_the_mean_size": 2.5, "mean_absolute_difference_in_changes_between_members_as_percent_of_their_mean_size": 6.8}}}]}